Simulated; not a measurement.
{"material": "amorphous SiO₂/largely crystalline HfO₂ with an oxide layer of 75% P and 25% Sr", "family": "dipole layers between amorphous silica and largely crystalline hafnia", "design": {"dopant": "Sr", "codopant": "P", "share": 75}, "added_cations_1e14_per_cm2": {"P": 5.44, "Sr": 1.81}, "method": "Learned potentials made this structure. NEP89 quenched the two films, and PET-MAD relaxed them, and then, with every mass set to 25 u, melted the middle of the stack at 5000 K, held it at 3200 K for 4.5 ps, cooled it to 1400 K in 9 ps and then to 100 K, and relaxed it. r²SCAN at 500 eV (PAW, Γ point, dipole correction) then relaxed it for up to 12 steps, towards 0.12 eV/Å. Atoms tagged 0 stayed where the potentials put them, and those tagged 2 moved as one body. The undoped stacks' and crystalline oxides' values were calculated beforehand in the DFT code, with the same PAW files. A threshold shift is the vacuum step of a blank, which is the same stack with a layer of HfO₂, less this stack's. In trials with P alone, no chain of bonds joined the silica to the hafnia in 3 of 16 cells. The shift of such a cell is that of two separate faces with the oxide between them, and not of a bonded gate stack.", "check_against_measurements": "This method missed its check: for six elements, differences between mean shifts were 0.32 V off, where 0.25 was allowed and predicting no change gives 0.44. That supports a large change's direction, and not its size. The other quantities are unchecked. No measured shift was compared for P. Measured with Sr alone, in other stacks: the most negative of five caps of unknown dose (Kirsch et al., Applied Physics Letters, 2008), whose shifts were 0.25 to 0.6 V in size (Sivasubramani et al., VLSI Symposium 2007).", "limits": "There is no silicon channel, gate metal or fixed charge, and the layer was put at the interface by hand. The potentials have no explicit long-range electrostatics. PET-MAD's energies favour large dipoles more than r²SCAN's do, so it probably exaggerates differences between layers. The slab's free faces can set its gap. The melt's height is fixed by an assumed volume for each oxide, which the added thickness mostly repeats.", "note": "This is one small glass. Its step scatters from glass to glass by 0.6 to 1.2 V, depending on the layer, so only the mean of many is a prediction. A state's shares are as the DFT code divides it among the atoms, and another division would give other shares.", "zero_of_the_shifts": "The blank only adds HfO₂ to HfO₂, which should shift nothing, yet its vacuum step lies 0.26 ± 0.05 V from that of the stack with no layer, for an unknown cause. So the zero of these shifts is unsure by about that much, and those from the blank were mostly more negative than the measured ones.", "threshold_shift_of_all_cells_V": {"mean": -0.526, "standard_error": 0.096, "cells": 126, "mean_from_the_stack_with_no_layer": -0.262}, "r2SCAN": {"vacuum_step_hafnia_less_silica_eV": 0.382, "slab_gap_eV": 3.468, "highest_filled_state_shares": {"O": 0.94, "Si": 0.0, "Hf": 0.05, "P": 0.0, "Sr": 0.0}, "lowest_empty_state_shares": {"O": 0.68, "Si": 0.31, "Hf": 0.0, "P": 0.0, "Sr": 0.0}, "threshold_shift_V": -2.009, "largest_force_left_eV_per_angstrom": 0.102, "dopants": {"P": {"effective_coordination_number": 3.92, "oxygen_bond_angstrom": 1.535, "share_of_its_oxygens_on_Si": 0.29, "share_of_its_oxygens_on_Hf": 0.5}, "Sr": {"effective_coordination_number": 5.65, "oxygen_bond_angstrom": 2.558, "share_of_its_oxygens_on_Si": 0.09, "share_of_its_oxygens_on_Hf": 0.45}}, "Si_O_Si_bridges": 44, "oxygens_on_one_Si": 8, "O_O_bonds": 0}, "structure_from_the_learned_potentials": {"cell_angstrom": [10.5, 10.5, 30.0], "elements": "O O O Si O Si Si Si O O O O O O Si O Si Si O O O O O O Si O Si O O Si Si Si O Si O O O Si Si O O O O O O O O Si O O O Si O Si O O O O O O Si O Si O Si O Si O Si O Si O O O O O O O Hf O O O O O O Hf Hf Hf O Hf O Hf O O Hf O O O O O O O O O O Hf O O Hf O O O O Hf O Hf Hf O O O O Hf O Hf O O Hf O O O Hf Hf O O Hf Hf Hf Hf O Hf Hf O O Hf O P O Sr P O Sr O O P O O O O O O P O P O O O O O P", "tags": "1010001111111110011110001100010101011111001110111010111000000010011100001121121121221222111112221212112112221122111122222121122111112122222122211111111111111111111111111", "positions_angstrom": [[6.537, 7.722, 11.215], [4.009, 0.845, 5.766], [1.077, 2.492, 12.202], [4.506, 9.771, 5.88], [3.148, 3.468, 6.233], [2.521, 4.906, 6.829], [3.768, 5.284, 9.708], [9.207, 2.9, 9.273], [7.046, 0.014, 14.887], [9.634, 4.338, 12.338], [10.402, 2.824, 14.556], [1.26, 6.327, 12.003], [3.036, 6.626, 10.226], [0.415, 6.516, 14.265], [6.456, 0.342, 13.438], [4.399, 2.02, 8.126], [7.486, 9.611, 6.072], [4.033, 2.386, 9.764], [6.731, 1.833, 12.788], [2.759, 1.456, 10.285], [8.724, 6.689, 12.773], [7.993, 0.663, 5.931], [10.472, 0.589, 6.315], [8.596, 8.468, 5.658], [7.216, 9.165, 10.855], [7.896, 5.829, 10.404], [9.773, 7.464, 6.214], [3.448, 8.718, 5.169], [9.188, 4.302, 8.343], [1.213, 1.671, 10.823], [3.411, 1.947, 6.828], [8.325, 5.306, 11.937], [0.634, 7.739, 5.324], [0.302, 3.509, 13.133], [2.069, 1.305, 7.486], [0.711, 0.195, 11.338], [2.367, 8.682, 11.764], [9.749, 7.546, 13.713], [1.847, 7.416, 10.927], [8.079, 2.787, 10.454], [2.666, 6.396, 6.121], [0.243, 10.16, 8.711], [8.677, 8.953, 10.042], [3.348, 3.817, 10.222], [10.359, 2.486, 19.238], [9.349, 5.873, 6.141], [6.126, 9.824, 9.814], [1.312, 9.704, 12.467], [0.58, 7.857, 10.074], [8.902, 1.745, 8.209], [5.456, 2.425, 10.595], [9.834, 4.478, 6.854], [5.326, 5.381, 10.156], [6.784, 2.829, 11.493], [0.198, 2.494, 9.839], [1.863, 9.152, 7.01], [10.144, 7.732, 7.79], [6.03, 9.548, 5.299], [9.42, 3.087, 6.049], [0.948, 4.583, 7.003], [9.185, 1.55, 6.609], [3.348, 5.159, 8.187], [6.412, 6.568, 10.088], [7.209, 9.273, 7.635], [2.166, 7.961, 5.895], [7.195, 9.922, 12.276], [10.066, 8.713, 9.139], [7.035, 4.309, 12.234], [1.078, 0.036, 7.371], [4.611, 9.432, 7.478], [5.838, 8.989, 8.433], [5.655, 7.423, 8.821], [2.98, 0.235, 20.874], [6.868, 5.906, 15.969], [1.632, 4.313, 24.778], [8.42, 4.96, 19.367], [8.131, 7.248, 20.514], [4.071, 0.804, 24.828], [7.049, 10.086, 16.903], [9.292, 10.025, 19.989], [1.667, 2.567, 22.822], [2.813, 2.186, 19.292], [1.631, 0.813, 24.775], [6.884, 7.808, 24.779], [6.505, 9.612, 19.24], [5.508, 4.307, 23.305], [0.26, 4.31, 23.303], [8.177, 6.056, 24.403], [0.212, 4.424, 21.213], [8.048, 4.85, 17.419], [3.835, 9.909, 18.371], [2.604, 6.048, 20.773], [2.908, 4.025, 20.996], [4.074, 4.306, 24.829], [5.508, 0.806, 23.306], [9.321, 0.809, 24.831], [2.864, 8.201, 20.402], [1.669, 9.558, 22.821], [3.476, 2.17, 14.062], [9.324, 4.308, 24.828], [5.59, 2.686, 19.039], [0.289, 7.782, 21.198], [9.64, 2.561, 23.013], [8.286, 0.997, 17.46], [9.037, 7.946, 15.105], [8.175, 9.556, 24.404], [9.645, 9.561, 23.015], [4.392, 2.556, 23.015], [7.68, 9.163, 20.718], [5.624, 4.279, 21.185], [6.918, 6.059, 22.82], [9.643, 6.059, 23.009], [5.674, 7.952, 21.165], [6.213, 6.068, 20.368], [4.037, 2.73, 17.053], [1.246, 2.685, 20.605], [8.174, 2.558, 24.406], [4.393, 9.555, 23.013], [6.92, 9.553, 22.822], [6.883, 4.31, 24.776], [1.633, 7.807, 24.772], [2.76, 0.91, 17.677], [1.669, 6.055, 22.816], [9.883, 0.768, 18.493], [9.27, 6.502, 17.187], [4.394, 6.056, 23.012], [0.257, 0.812, 23.305], [5.398, 0.831, 21.173], [1.24, 10.289, 18.616], [4.298, 6.13, 19.79], [1.316, 9.61, 20.667], [4.455, 2.62, 20.662], [9.325, 7.806, 24.825], [0.522, 0.908, 21.264], [0.26, 7.807, 23.3], [5.512, 7.805, 23.306], [2.924, 6.055, 24.401], [2.923, 2.558, 24.404], [4.073, 7.805, 24.829], [9.881, 6.039, 20.327], [2.925, 9.555, 24.403], [6.917, 2.556, 22.823], [6.88, 0.807, 24.776], [4.491, 9.611, 20.254], [1.19, 6.093, 19.371], [0.328, 3.081, 16.109], [9.52, 3.652, 16.688], [3.749, 4.322, 15.245], [1.653, 6.02, 13.479], [3.287, 0.258, 15.72], [2.65, 7.629, 17.758], [0.61, 8.1, 16.601], [2.964, 6.453, 13.981], [5.489, 2.496, 17.52], [6.492, 3.468, 16.908], [6.471, 6.229, 18.282], [0.044, 8.822, 13.059], [5.682, 1.027, 17.162], [4.78, 0.082, 13.579], [6.084, 8.219, 16.726], [3.472, 0.694, 14.261], [1.573, 4.483, 13.535], [5.91, 6.712, 16.865], [4.455, 6.307, 16.698], [8.854, 8.992, 17.303], [0.689, 1.694, 16.738], [2.227, 0.009, 13.539], [1.49, 4.016, 16.183], [9.632, 7.878, 16.603]]}, "structure_after_r2SCAN": {"cell_angstrom": [10.5, 10.5, 30.0], "elements": "O O O Si O Si Si Si O O O O O O Si O Si Si O O O O O O Si O Si O O Si Si Si O Si O O O Si Si O O O O O O O O Si O O O Si O Si O O O O O O Si O Si O Si O Si O Si O Si O O O O O O O Hf O O O O O O Hf Hf Hf O Hf O Hf O O Hf O O O O O O O O O O Hf O O Hf O O O O Hf O Hf Hf O O O O Hf O Hf O O Hf O O O Hf Hf O O Hf Hf Hf Hf O Hf Hf O O Hf O P O Sr P O Sr O O P O O O O O O P O P O O O O O P", "tags": "1010001111111110011110001100010101011111001110111010111000000010011100001121121121221222111112221212112112221122111122222121122111112122222122211111111111111111111111111", "positions_angstrom": [[6.522, 7.762, 11.216], [4.009, 0.845, 5.766], [1.122, 2.565, 12.078], [4.506, 9.771, 5.88], [3.148, 3.468, 6.233], [2.521, 4.906, 6.829], [3.778, 5.292, 9.71], [9.26, 2.906, 9.249], [7.209, 0.183, 14.73], [9.764, 4.514, 12.041], [10.441, 3.199, 14.34], [1.204, 6.582, 11.961], [3.052, 6.635, 10.22], [0.395, 6.493, 14.197], [6.55, 0.465, 13.332], [4.399, 2.02, 8.126], [7.486, 9.611, 6.072], [4.079, 2.408, 9.758], [6.812, 1.957, 12.704], [2.82, 1.453, 10.251], [8.78, 6.815, 12.672], [7.993, 0.663, 5.931], [10.472, 0.589, 6.315], [8.596, 8.468, 5.658], [7.223, 9.193, 10.826], [7.919, 5.938, 10.292], [9.773, 7.464, 6.214], [3.448, 8.718, 5.169], [9.188, 4.302, 8.343], [1.263, 1.702, 10.741], [3.411, 1.947, 6.828], [8.409, 5.442, 11.814], [0.634, 7.739, 5.324], [0.413, 3.713, 12.891], [2.069, 1.305, 7.486], [0.706, 0.256, 11.256], [2.458, 8.828, 11.585], [9.821, 7.633, 13.643], [1.896, 7.526, 10.849], [8.157, 2.824, 10.428], [2.666, 6.396, 6.121], [0.243, 10.16, 8.711], [8.673, 8.95, 10.006], [3.365, 3.824, 10.22], [10.433, 3.126, 18.829], [9.349, 5.873, 6.141], [6.111, 9.835, 9.794], [1.399, 9.799, 12.363], [0.622, 7.895, 9.987], [8.902, 1.745, 8.209], [5.529, 2.516, 10.524], [9.834, 4.478, 6.854], [5.333, 5.408, 10.168], [6.855, 2.936, 11.43], [0.28, 2.513, 9.715], [1.863, 9.152, 7.01], [10.144, 7.732, 7.79], [6.03, 9.548, 5.299], [9.42, 3.087, 6.049], [0.948, 4.583, 7.003], [9.185, 1.55, 6.609], [3.348, 5.159, 8.187], [6.407, 6.61, 10.087], [7.209, 9.273, 7.635], [2.166, 7.961, 5.895], [7.273, 10.027, 12.177], [10.058, 8.724, 9.123], [7.133, 4.429, 12.142], [1.078, 0.036, 7.371], [4.611, 9.432, 7.478], [5.838, 8.989, 8.433], [5.655, 7.423, 8.821], [3.022, 0.765, 20.45], [7.147, 6.362, 15.623], [1.661, 4.87, 24.326], [8.364, 5.35, 19.096], [8.206, 7.768, 20.025], [4.1, 1.361, 24.376], [7.188, 10.483, 16.778], [9.368, 10.502, 19.636], [1.696, 3.124, 22.369], [2.889, 2.739, 18.903], [1.66, 1.37, 24.322], [6.913, 8.365, 24.327], [6.61, 10.137, 18.84], [5.538, 4.865, 22.853], [0.289, 4.867, 22.85], [8.206, 6.614, 23.95], [0.301, 5.064, 20.723], [8.109, 5.227, 17.159], [3.941, 10.41, 18.019], [2.663, 6.599, 20.358], [2.991, 4.587, 20.583], [4.103, 4.863, 24.377], [5.537, 1.363, 22.854], [9.35, 1.366, 24.378], [2.937, 8.735, 20.045], [1.698, 10.115, 22.368], [3.638, 2.371, 13.675], [9.353, 4.865, 24.376], [5.711, 3.127, 18.619], [0.338, 8.269, 20.711], [9.669, 3.118, 22.56], [8.41, 1.476, 17.172], [9.126, 8.078, 15.021], [8.204, 10.113, 23.952], [9.674, 10.118, 22.563], [4.421, 3.113, 22.563], [7.762, 9.655, 20.346], [5.675, 4.807, 20.738], [6.948, 6.616, 22.367], [9.672, 6.616, 22.557], [5.763, 8.498, 20.734], [6.301, 6.575, 19.968], [4.137, 3.118, 16.668], [1.315, 3.291, 20.197], [8.203, 3.115, 23.953], [4.422, 10.112, 22.56], [6.949, 10.11, 22.37], [6.912, 4.867, 24.323], [1.662, 8.364, 24.32], [2.82, 1.386, 17.369], [1.698, 6.612, 22.364], [9.988, 1.339, 18.238], [9.44, 6.97, 17.322], [4.423, 6.613, 22.56], [0.286, 1.369, 22.853], [5.446, 1.374, 20.74], [1.296, 10.783, 18.236], [4.38, 6.694, 19.363], [1.365, 10.123, 20.253], [4.525, 3.167, 20.228], [9.354, 8.364, 24.373], [0.561, 1.471, 20.777], [0.289, 8.364, 22.848], [5.541, 8.363, 22.853], [2.953, 6.612, 23.949], [2.952, 3.115, 23.952], [4.102, 8.362, 24.377], [9.968, 6.607, 19.656], [2.954, 10.112, 23.951], [6.946, 3.114, 22.37], [6.909, 1.364, 24.323], [4.538, 10.135, 19.914], [1.377, 6.637, 18.858], [0.453, 3.544, 15.839], [9.687, 4.202, 16.406], [3.985, 4.601, 14.845], [1.67, 6.174, 13.384], [3.343, 0.597, 15.472], [2.93, 8.056, 17.336], [0.761, 8.437, 16.327], [2.938, 6.723, 13.875], [5.601, 2.909, 17.113], [6.56, 3.915, 16.466], [6.539, 6.597, 17.886], [0.188, 8.885, 13.016], [5.832, 1.467, 16.719], [4.884, 0.206, 13.429], [6.178, 8.618, 16.42], [3.586, 0.921, 14.007], [1.75, 4.645, 13.192], [6.079, 7.106, 16.451], [4.664, 6.644, 16.163], [9.033, 9.428, 17.053], [0.789, 2.164, 16.474], [2.351, 0.182, 13.319], [1.655, 4.426, 15.814], [9.791, 8.246, 16.477]]}, "run_times": ["melt and quench of 2 cells with the learned potential PET-MAD, 64 runs (169 atoms): 3,320 to 8,867 s each on 4 vCPUs (AMD EPYC).", "r²SCAN relaxation, 127 runs (169 atoms): 142 to 1,340 s each on 16 vCPUs (AMD EPYC, Intel Xeon).", "HSE06 single point, 4 runs (169 atoms): 420 to 1,516 s each on 16 vCPUs (AMD EPYC, Intel Xeon)."]}